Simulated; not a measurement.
{"formula": "UCoGa5", "space_group": "P4/mmm", "property": "relaxed structure and formation energy", "method": {"name": "r²SCAN", "program": "dft", "known_error": "On compounds of Pa to Cm in our tests, with or without rVV10, it missed over 50 measured formation enthalpies by 0.07 to 0.08 eV per atom and 147 volumes by 2.2% on average."}, "notes": ["A learned potential took the relaxation's first steps, and DFT finished it. No distortion of lower symmetry was looked for, except any that an order of spins or orbitals brings, so the crystal may be unstable against one.", "The values with spin–orbit coupling rest on a further run, with no atom moved and the spins started along c. All the others leave it out. With Pa to Cm we haven't tested the coupling's effect on the formation energy, which can differ much between functionals.", "The hull is built from a list of measured and predicted phases of these elements, in the same method. Most of those were relaxed by a learned potential and then loosely by DFT, which in a few left the potential's cell as it was.", "In our tests the cohesive energies of 22 transition metals missed by 0.4 eV per atom on average, and a compound carries its elements' errors in proportion.", "In our tests the cohesive energies of Th to Cm missed by up to 1 eV per atom.", "The states at the Fermi level are averaged over about 0.1 eV.", "A label such as Ga1 counts that element's sites, in the structure's order.", "Our list of phases has no other structure of this formula, so none was compared.", "r²SCAN puts the magnetic metals Cr, Fe and Co too low in energy beside many of their compounds, so one that has been made can seem unstable, most of all where that element is among its competing phases. In our tests, the formation energies of CoSb, Co₂P, Zr₂Co, HfCo₂, FeGe, FeSi and Cr₃Si lay about 0.1 to 0.2 eV per atom above measured ones, but those of Pt's alloys with Cr or Fe (CrPt₃, FePt, FePt₃ and Fe₃Pt) lay about as far below.", "A partly filled 5f shell has several states in r²SCAN, and a calculation can end in one that is up to 0.1 eV per atom above the lowest, with another gap and another ranking of the magnetic orders. In our tests, r²SCAN's volumes for metals with moments on uranium ran from 4% too small to 7% too large.", "The moments on uranium are the spins alone, without the orbital moment, which opposes the spin and is usually as large or larger. The real moments on uranium, and their order, may be quite different, and in many such metals they vanish.", "Uranium has no stable isotope, so this crystal is radioactive.", "DFT can miss strong correlation in the 5f bands of uranium, so the real states at the Fermi level may be quite different.", "r²SCAN can give a metal moments that are too large, or that the real one lacks, and can choose the wrong order."], "values": {"formation_energy_eV_per_atom": -0.376, "energy_above_hull_meV_per_atom": 0, "cohesive_energy_eV_per_atom": 3.86, "band_gap_eV": 0.0, "states_at_fermi_level_per_eV_per_atom": 0.46, "unenhanced_sommerfeld_coefficient_mJ_per_K2_per_mol_of_atoms": 1.09, "density_g_per_cm3": 8.93, "volume_Å3_per_atom": 17.15, "magnetic_order": "antiferromagnetic", "kind_of_order_is_decided_in_this_method": true, "net_moment_μB_per_formula_unit": 0.0, "formation_energy_with_spin_orbit_eV_per_atom": -0.379, "band_gap_with_spin_orbit_eV": 0.0, "states_at_fermi_level_with_spin_orbit_per_eV_per_atom": 0.46, "dimensions_of_bonding": 3, "is_polar": false, "nearest_neighbours_Å": {"Co–Ga": 2.46, "Ga–Ga": 2.56, "U–Ga": 2.98}, "neighbours": {"U": "12 Ga at 2.98 Å", "Co": "8 Ga at 2.46 Å [cube]", "Ga1": "8 Ga at 2.98 Å and 4 U at 2.98 Å [cuboctahedron]", "Ga2": "2 Co at 2.46 Å, 7 Ga (1 at 2.56 and 6 at 2.98 Å) and 2 U at 2.98 Å"}, "shortest_distances_of_other_pairs_Å": {"U–Co": 3.39}, "lowest_mixture_of_other_formulas": [{"formula": "U4Co3Ga16", "space_group": "P4/mmm", "share_of_atoms": 0.548, "formation_energy_eV_per_atom": -0.389, "structure_is_from": "Alexandria"}, {"formula": "U2CoGa8", "space_group": "P4/mmm", "share_of_atoms": 0.262, "formation_energy_eV_per_atom": -0.384, "structure_is_from": "Alexandria"}, {"formula": "CoGa3", "space_group": "P4_2/mnm", "share_of_atoms": 0.191, "formation_energy_eV_per_atom": -0.187, "structure_is_from": "the Materials Project"}], "energy_above_that_mixture_meV_per_atom": -27}, "measured": ["Measured at an unlisted temperature: a = 4.236 Å and c = 6.728 Å (Grin et al., Journal of the Less-Common Metals 121, 497, 1986; COD 1524451). The relaxed volume is 0.5% smaller. In the measured cell, the relaxed fractional coordinates put every atom within 0.02 Å of its measured place.", "Measurements find no magnetic order (quoted by Kaneko et al., Physica B Condensed Matter, 2003).", "Measured: Sommerfeld coefficient 1.43 mJ/(K²·mol of atoms) (approximate value).", "Measured: band gap 0 eV (a metal, no gap).", "Measured: density 8.88 g/cm³ (HoGa5Co type, single crystal, X-ray density, X-ray diffraction).", "Measured: volume 17.24 Å³/atom (diffraction).", "Measured: volume 17.21 Å³/atom (diffraction)."], "structure": {"cell": {"a": 4.211, "c": 6.772}, "sites": [["U", "1a", 0, 0, 0], ["Co", "1b", 0, 0, 0.5], ["Ga", "1c", 0.5, 0.5, 0], ["Ga", "4i", 0, 0.5, 0.3108]], "relaxed_in": "r²SCAN", "before_relaxation": {"source": "a measured one from the Crystallography Open Database", "space_group": "P4/mmm", "cell": {"a": 4.236, "c": 6.728}, "sites": [["U", "1a", 0, 0, 0], ["Co", "1b", 0, 0, 0.5], ["Ga", "1c", 0.5, 0.5, 0], ["Ga", "4i", 0, 0.5, 0.3082]]}}, "notes_on_the_results": {"notes": ["The formation energy is relative to α-U, ferromagnetic fcc Co (lower in r²SCAN than its usual form) and α-Ga.", "The relaxed crystal is itself among the listed phases, one from the Materials Project, and the Materials Project or the COD lists a sample in its space group."]}, "run_times": {"relaxation_and_ground_state": ["r²SCAN single point, 10 runs: from 7 s (7 atoms, 384 k-points, light settings) to 50 s (7 atoms, 720 k-points, spin-polarised) on 4 vCPUs (AMD EPYC), summing to 5.0 min.", "r²SCAN single point, 3 runs (14 atoms, spin-polarised): from 18 s (250 k-points, light settings) to 32 s (360 k-points) on 16 vCPUs (AMD EPYC), summing to 69 s.", "r²SCAN relaxation, 2 runs (spin-polarised, 6 steps): 45 s (7 atoms, 300 k-points) and 93 s (14 atoms, 150 k-points) on 16 vCPUs (AMD EPYC).", "r²SCAN single point with band energies (14 atoms, 360 k-points, bands at 100 k-points, spin-polarised): 41 s on 16 vCPUs (AMD EPYC).", "r²SCAN single point with density of states (14 atoms, 5×5×5 k-mesh, 10×10×10 k-mesh for the density of states, spin-polarised): 37 s on 16 vCPUs (AMD EPYC).", "r²SCAN+SOC single point with density of states (14 atoms, 5×5×5 k-mesh, 10×10×10 k-mesh for the density of states): 12 min on 16 vCPUs (AMD EPYC).", "Together these used 4.9 vCPU-hours."]}}